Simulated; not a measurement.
{"material": "amorphous As₁₈Ge₁₆P₇Se₅₉", "nominal_atomic_percent": {"As": 18.0, "Ge": 16.0, "P": 7.0, "Se": 59.0}, "how_its_cells_were_made": "A learned potential (a NEP) cooled 6 melts of about 100 atoms (starting temperature 1200 K) at 0.7 K/ps, under 0.3 GPa, and another, PET-MAD, annealed them. VASP, in r²SCAN+rVV10 without spin, then relaxed each glass's atoms and volume at 0 K. The melts were cooled under a load, which was chosen to bring six trial glasses near their measured densities. So fast a quench leaves more disorder than a real glass has, and the composition may really crystallise or unmix.", "cell": "Number 4 of 6. One cell's values scatter about the glass's.", "atoms_in_the_cell": {"As": 19, "Ge": 16, "P": 7, "Se": 60}, "structure": {"method": "A learned potential's quench, last relaxed in r²SCAN+rVV10 by our DFT code.", "cubic_cell_side_angstrom": 14.372, "positions_angstrom": {"As": [[4.32, 11.02, 14.0], [2.27, 2.52, 2.8], [3.14, 7.54, 7.57], [9.27, 2.51, 8.04], [11.46, 8.63, 12.38], [1.13, 0.78, 4.19], [9.42, 12.3, 1.48], [4.02, 13.56, 11.36], [0.14, 10.31, 7.5], [8.45, 0.85, 13.83], [4.41, 7.61, 13.89], [2.69, 4.13, 6.27], [2.89, 10.56, 10.03], [3.14, 9.18, 2.49], [1.29, 3.35, 9.6], [0.29, 12.68, 11.24], [11.81, 0.6, 13.38], [6.75, 5.0, 5.45], [11.68, 5.42, 10.6]], "Ge": [[9.71, 10.74, 10.11], [14.22, 13.77, 1.16], [12.11, 10.36, 5.37], [10.07, 5.85, 0.09], [4.87, 11.59, 4.47], [6.32, 6.95, 9.09], [12.23, 2.44, 9.64], [13.06, 10.23, 9.54], [10.72, 6.5, 3.5], [2.35, 13.13, 3.43], [13.82, 8.23, 2.86], [13.7, 5.78, 14.17], [6.6, 2.49, 5.37], [7.86, 4.06, 2.34], [6.36, 10.05, 8.98], [8.6, 11.68, 4.54]], "P": [[0.38, 2.83, 1.43], [11.88, 8.25, 10.04], [7.67, 1.74, 9.68], [5.2, 2.33, 7.34], [6.41, 3.61, 9.73], [9.11, 4.92, 5.76], [3.97, 2.75, 12.26]], "Se": [[1.05, 1.13, 0.02], [12.62, 12.79, 14.11], [9.79, 13.48, 3.59], [13.38, 0.36, 3.16], [1.36, 6.0, 7.1], [13.06, 8.54, 6.53], [11.03, 0.89, 8.33], [4.96, 9.24, 4.08], [4.29, 5.79, 8.78], [13.81, 5.99, 11.8], [2.76, 11.99, 5.48], [9.86, 7.62, 1.62], [11.91, 4.41, 0.53], [5.86, 4.01, 11.93], [9.73, 6.86, 12.37], [12.17, 9.98, 3.02], [6.12, 8.59, 10.82], [1.36, 2.4, 7.38], [10.39, 1.17, 0.9], [12.73, 4.48, 8.56], [1.55, 4.37, 4.17], [8.7, 1.44, 5.95], [9.93, 10.46, 12.46], [14.28, 1.55, 10.45], [1.15, 11.9, 1.78], [13.96, 8.08, 0.49], [8.21, 4.38, 0.04], [5.99, 9.31, 0.14], [7.46, 13.32, 0.54], [14.26, 10.35, 11.62], [6.89, 8.42, 7.3], [3.49, 6.98, 1.67], [13.45, 12.12, 6.2], [1.42, 8.6, 4.12], [7.83, 11.89, 9.29], [13.04, 6.17, 3.76], [1.54, 12.43, 9.16], [6.13, 0.56, 8.51], [2.14, 12.86, 12.8], [7.11, 1.95, 2.8], [2.81, 9.3, 13.22], [9.9, 14.26, 12.1], [8.01, 10.59, 2.53], [9.55, 7.17, 5.44], [11.53, 12.05, 9.37], [4.61, 13.09, 2.63], [10.0, 4.16, 3.72], [7.97, 5.26, 9.49], [4.99, 0.76, 12.9], [1.79, 8.47, 9.36], [3.35, 2.12, 10.15], [9.89, 8.59, 9.09], [6.59, 5.81, 3.24], [4.39, 11.1, 8.21], [10.85, 3.26, 11.39], [6.68, 12.2, 5.88], [4.52, 1.29, 5.38], [5.52, 11.78, 12.03], [1.32, 4.57, 0.3], [9.85, 10.49, 6.14]]}}, "density": {"method": "The volume that VASP's r²SCAN+rVV10 gave after the learned potential's quench.", "known_error": "It was about 4% under the measured density in 32 chalcogenide glasses and films.", "g_per_cm3": 4.22}, "thermal_conductivity": {"method": "Calculated by the harmonic theory of Allen and Feldman, in r²SCAN+rVV10 without spin, by our plane-wave PAW DFT code. That relaxed the cell's atoms again at its volume, to 0.003 eV/Å, and found its force constants by perturbation theory, at 300 eV and Γ. They were interpolated to 4×4×4 wavevectors, with the long-ranged forces of the Born charges. A mode's diffusivity sums its couplings to the others by the heat flux, and we gave that sum's delta function a Gaussian's standard deviation of 0.42 meV, which is four spacings of the lower half of the modes. The modes have Bose–Einstein statistics, and the structure is frozen at every temperature. Anharmonicity, the long free paths of sound waves, any electrons' heat and a film's interfaces are left out.", "known_error": "It usually reads low, and it failed its check on changes. For about 35 chalcogenide glasses and films at room temperature, it gave a median of about 0.75 of the measured value, and 0.6 to 1.15 for eight in ten. Most bulk selenides read about 0.7, as did Ge₂Sb₂Te₅, the best-measured film, while one laboratory's films and two Te-rich glasses mostly read high. It followed the changes among bulk Ge–Ga–Se glasses, but among like tellurides it did worse than assuming none. Other temperatures are unchecked, and many such glasses soften or crystallise below 600 K.", "at_300_k_w_per_m_k": 0.135, "along_x_y_and_z_at_300_k_w_per_m_k": [0.158, 0.117, 0.129], "by_temperature_w_per_m_k": {"100 K": 0.12, "150 K": 0.128, "200 K": 0.132, "250 K": 0.134, "300 K": 0.135, "400 K": 0.136, "500 K": 0.136, "600 K": 0.137}}, "dielectric_response": {"method": "Perturbation theory in r²SCAN+rVV10 by our DFT code, on one shifted k-point, with the ions' part from the harmonic modes at Γ. One soft mode can dominate that part in a cell.", "known_error": "These weren't checked against measurements, and defect levels in a quenched cell's gap can inflate them. In 99 chalcogenide cells the electronic constant was a median 6% above that of a method in VASP, and the static one 9%.", "electronic_dielectric_constant": 7.15, "static_dielectric_constant": 9.8, "mean_born_charges_e": {"As": 1.55, "Ge": 2.4, "P": 0.5, "Se": -1.19}}, "run_times": ["r²SCAN+rVV10 relaxation, perturbation theory with a field and Allen–Feldman sums in our DFT code (102 atoms): 1,080 s on 16 vCPUs (AMD EPYC)."]}